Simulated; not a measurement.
{"material": "VP₄ on β-Ga₂O₃(010)", "family": "contacts to zinc oxide and gallium oxide", "design": {"semiconductor": "beta-Ga2O3", "face": "(010)", "contact": "VP4"}, "name": "VP₄ on β-Ga₂O₃(010)", "semiconductor": "beta-Ga2O3", "semiconductor_face": "(010)", "contact": "VP4", "contact_structure": "relaxed from COD 1536132", "contact_space_group": "C2/c", "spin": "none, so any magnetic order is left out", "terminating_element": null, "segregated_element": null, "method": "Periodic cells of alternating semiconductor and contact, each with two interfaces and its own orientation of the contact, which takes the strain. The learned potential PET-MAD chose each cell's endings and arrangement. The DFT code then relaxed all but the semiconductor's middle in r²SCAN (PAW, 480 eV). A barrier joins r²SCAN's Fermi level to the bulk's HSE06 band edges through the electrostatic potential in that middle. It and the interface energy are means of the cell's two interfaces. The interface energy is against the bulk semiconductor and the strained contact, whose strain energy is the learned potential's, at the chemical potentials given, which are in the middle of any range that is left free, and against the pure element for any added atoms. That with no reservoir has each cell at the potentials that favour it least, of those that the two crystals allow. A relaxation has settled once its forces are under 0.12 eV/Å and the next step promises under 0.03 eV, or once they are under 0.35 eV/Å and two steps have gained under 0.03 eV.", "check_against_measurements": {"summary": "This method failed its comparison with measurements on such contacts. Against published electron barriers of 28 contacts on ZnO and β-Ga₂O₃, it was 0.57 eV off (root mean square), and 0.28 eV too low on average. The difference between two contacts was 0.75 eV off, which is worse than the 0.25 eV of predicting none, as it makes barriers vary with the metal far more than measured ones do. Compounds and interface energies are unchecked. That comparison came before the search was made to favour stoichiometric faces, and a rerun of most of its cases was still worse than predicting none. The calculated gaps of ZnO and β-Ga₂O₃ are only 2.50 and 4.19 eV, against a measured 3.35 (as quoted in Allen's thesis, University of Canterbury, 2008) and 4.88 (as quoted by Mock et al., Physical Review B 96, 245205, 2017), so hole barriers are probably too low. So these values are this method's, and aren't known to be a real contact's.", "properties": {}}, "notes": ["every interface is clean and at 0 K; the search lets the outer 3 to 4 Å of each crystal mix, which for a reactive metal can take up most or all of the contact, as that may be only 11 Å thick", "the search is short and can miss the lowest arrangement, and the barriers have no image lowering or band bending", "the k-mesh is shifted to leave out the zone's centre, so states at a band's very edge aren't sampled; a negative barrier means that the Fermi level lies in the band, and its size is rough", "in choosing the cells, any more or less O than a stoichiometric face has was priced at whichever end of the semiconductor's range of chemical potentials favours it least"], "caution": "Some of these results are doubtful; see the notes after them.", "electron_barrier_eV": 0.38, "hole_barrier_eV": 3.81, "hse06_band_gap_eV": 4.19, "interface_energy_J_per_m2": 1.59, "interface_energy_with_no_reservoir_J_per_m2": 1.69, "values_are": "means over the cells", "cells_without_a_result": 0, "barrier_standard_error_eV": 0.46, "barrier_standard_error_is": "from the difference between a cell's two interfaces", "chemical_potentials_against_the_elements_eV": {"Ga": -2.61, "O": -1.74, "V": -1.02, "P": -0.25}, "cells": [{"contact_face": "(110)", "contact_strains_percent": [3.8, -5.2], "area_angstrom2": 69.1, "formula": "Ga60O90P50V12", "electron_barrier_eV": 0.41, "hole_barrier_eV": 3.78, "interface_energy_J_per_m2": 1.52, "rough_electron_barriers_at_the_semiconductors_upper_and_lower_faces_from_the_field_in_its_middle_eV": [-0.49, 1.31], "k_mesh": [6, 2, 1], "largest_force_eV_per_angstrom": 0.087, "relaxation_settled": true, "thickest_mixed_layer_angstrom": 1.2, "contact_atoms": 62, "contact_atoms_over_3.6_angstrom_from_the_semiconductors": 39, "structure_from_the_learned_potential": {"lattice_angstrom": [[5.808, 0.0, 0.0], [2.884, 11.902, 0.0], [1.338, -3.204, 37.685]], "species": ["P", "P", "V", "P", "V", "P", "P", "V", "V", "P", "P", "P", "P", "P", "P", "P", "P", "Ga", "O", "O", "O", "Ga", "O", "O", "Ga", "O", "Ga", "O", "Ga", "Ga", "O", "O", "O", "Ga", "O", "O", "Ga", "O", "O", "Ga", "Ga", "O", "O", "Ga", "O", "Ga", "O", "Ga", "Ga", "Ga", "Ga", "O", "O", "O", "O", "O", "O", "Ga", "Ga", "Ga", "Ga", "O", "O", "O", "O", "O", "O", "Ga", "Ga", "Ga", "Ga", "O", "O", "O", "O", "O", "O", "Ga", "Ga", "Ga", "Ga", "O", "O", "O", "O", "O", "O", "Ga", "Ga", "Ga", "Ga", "O", "O", "O", "O", "O", "O", "Ga", "Ga", "Ga", "Ga", "O", "O", "O", "O", "O", "O", "Ga", "Ga", "Ga", "Ga", "O", "O", "O", "O", "O", "O", "Ga", "Ga", "Ga", "Ga", "O", "O", "O", "O", "O", "O", "Ga", "Ga", "Ga", "Ga", "O", "O", "O", "O", "O", "O", "Ga", "Ga", "Ga", "Ga", "O", "O", "O", "O", "O", "O", "Ga", "O", "O", "O", "Ga", "Ga", "O", "O", "Ga", "O", "O", "P", "O", "O", "O", "Ga", "Ga", "O", "Ga", "O", "Ga", "P", "P", "P", "P", "P", "P", "P", "V", "P", "V", "P", "P", "V", "V", "P", "P", "P", "P", "P", "P", "P", "P", "P", "P", "P", "P", "V", "V", "P", "P", "P", "P", "V", "V", "P", "P", "P", "P", "P", "P", "P", "P", "P", "P"], "cartesian_positions_angstrom": [[4.766, 5.036, -15.17], [3.446, 11.077, -15.172], [3.58, 7.045, -14.598], [6.362, 9.684, -14.559], [5.126, 1.139, -14.525], [1.977, 3.634, -14.24], [2.693, 9.248, -14.136], [5.432, 11.838, -14.004], [6.683, 5.797, -13.96], [4.152, 3.325, -13.907], [5.594, 7.863, -13.594], [1.268, 1.835, -13.125], [2.835, 6.079, -12.584], [4.396, 0.188, -12.573], [2.633, 10.2, -12.22], [4.581, 4.736, -12.159], [4.733, 10.947, -11.994], [5.576, 8.778, -11.525], [4.454, 0.693, -11.092], [4.515, 4.005, -10.791], [4.573, 11.836, -10.651], [1.403, 2.212, -10.662], [1.768, 4.033, -10.527], [6.946, 7.853, -10.512], [1.463, 5.867, -10.448], [4.337, 7.98, -10.4], [2.707, 8.796, -10.388], [2.857, 2.095, -9.27], [4.422, 1.123, -9.277], [3.192, 4.06, -9.196], [6.072, 1.902, -9.198], [2.866, 5.967, -9.166], [5.893, 5.964, -9.149], [4.457, 10.891, -9.011], [2.836, 10.011, -9.024], [5.903, 9.794, -9.007], [5.608, 7.834, -8.892], [4.334, 0.092, -7.738], [4.267, 3.967, -7.65], [5.875, 4.858, -7.667], [2.85, 6.938, -7.604], [7.126, 8.01, -7.568], [1.632, 3.86, -7.601], [7.284, 10.043, -7.602], [1.543, 0.027, -7.544], [1.385, 1.935, -7.571], [4.416, 7.888, -7.468], [4.332, 10.818, -6.051], [4.364, 1.047, -6.116], [3.008, 4.046, -6.079], [5.719, 7.807, -6.018], [2.698, 10.002, -6.102], [5.959, 1.955, -6.095], [5.914, 9.842, -6.083], [2.796, 2.059, -6.103], [2.838, 5.96, -6.065], [5.856, 5.877, -6.113], [5.802, 4.873, -4.557], [2.89, 7.029, -4.557], [7.328, 10.013, -4.557], [1.364, 1.888, -4.557], [4.192, 3.996, -4.557], [4.5, 7.906, -4.557], [1.58, 3.888, -4.557], [7.111, 8.013, -4.557], [4.309, 0.045, -4.557], [4.382, 11.857, -4.557], [4.339, 10.824, -3.038], [4.352, 1.078, -3.038], [2.982, 4.062, -3.038], [5.709, 7.839, -3.038], [2.729, 9.947, -3.038], [5.962, 1.955, -3.038], [5.926, 9.839, -3.038], [2.766, 2.062, -3.038], [2.847, 5.996, -3.038], [5.844, 5.906, -3.038], [5.802, 4.873, -1.519], [2.89, 7.029, -1.519], [7.328, 10.013, -1.519], [1.364, 1.888, -1.519], [4.192, 3.996, -1.519], [4.5, 7.906, -1.519], [1.58, 3.888, -1.519], [7.111, 8.013, -1.519], [4.309, 0.045, -1.519], [4.382, 11.857, -1.519], [4.339, 10.824, 0.0], [4.352, 1.078, 0.0], [2.982, 4.062, 0.0], [5.709, 7.839, 0.0], [2.729, 9.947, 0.0], [5.962, 1.955, 0.0], [5.926, 9.839, 0.0], [2.766, 2.062, 0.0], [2.847, 5.996, 0.0], [5.844, 5.906, 0.0], [5.802, 4.873, 1.519], [2.89, 7.029, 1.519], [7.328, 10.013, 1.519], [1.364, 1.888, 1.519], [4.192, 3.996, 1.519], [4.5, 7.906, 1.519], [1.58, 3.888, 1.519], [7.111, 8.013, 1.519], [4.309, 0.045, 1.519], [4.382, 11.857, 1.519], [4.339, 10.824, 3.038], [4.352, 1.078, 3.038], [2.982, 4.062, 3.038], [5.709, 7.839, 3.038], [2.729, 9.947, 3.038], [5.962, 1.955, 3.038], [5.926, 9.839, 3.038], [2.766, 2.062, 3.038], [2.847, 5.996, 3.038], [5.844, 5.906, 3.038], [5.802, 4.873, 4.557], [2.89, 7.029, 4.557], [7.328, 10.013, 4.557], [1.364, 1.888, 4.557], [4.192, 3.996, 4.557], [4.5, 7.906, 4.557], [1.58, 3.888, 4.557], [7.111, 8.013, 4.557], [4.309, 0.045, 4.557], [4.382, 11.857, 4.557], [4.348, 10.854, 6.117], [4.354, 1.065, 6.072], [2.97, 4.063, 6.026], [5.703, 7.863, 6.031], [2.746, 9.948, 6.104], [5.99, 1.896, 6.136], [5.936, 9.872, 6.109], [2.765, 2.04, 6.116], [2.83, 6.008, 6.095], [5.855, 5.928, 6.082], [2.846, 7.161, 7.504], [7.33, 10.043, 7.565], [1.405, 1.79, 7.611], [5.821, 4.885, 7.576], [4.461, 7.99, 7.55], [4.214, 4.007, 7.545], [1.578, 3.882, 7.599], [7.053, 8.077, 7.614], [4.295, 0.048, 7.629], [4.408, 11.738, 7.776], [2.986, 4.081, 8.965], [2.83, 2.082, 9.064], [2.788, 6.125, 9.077], [5.791, 5.934, 9.104], [5.6, 7.807, 9.072], [4.404, 1.055, 9.159], [6.076, 1.804, 9.212], [2.547, 10.03, 9.207], [4.244, 10.707, 9.341], [5.794, 9.684, 9.428], [4.126, 7.772, 10.424], [2.843, 6.942, 10.477], [1.552, 4.04, 10.482], [7.361, 7.82, 10.512], [4.08, 4.114, 10.531], [1.608, 2.117, 10.653], [5.698, 4.967, 10.688], [3.927, 0.02, 10.677], [7.236, 9.862, 10.76], [3.951, 11.241, 11.116], [2.788, 4.946, 11.751], [3.488, 0.994, 11.983], [5.676, 1.724, 12.236], [3.902, 11.716, 12.648], [5.733, 5.691, 12.82], [7.112, 9.987, 13.217], [2.864, 3.92, 13.772], [4.205, 8.478, 13.914], [2.95, 0.002, 14.026], [5.688, 2.576, 14.206], [1.702, 5.925, 14.222], [6.348, 8.169, 14.325], [2.004, 2.077, 14.603], [3.259, 10.67, 14.585], [4.8, 4.776, 14.737], [3.656, 6.842, 15.23], [4.944, 0.744, 15.24], [5.198, 10.869, 16.0], [6.73, 4.943, 16.103], [2.509, 9.61, 16.581], [3.967, 3.641, 16.66], [1.871, 2.956, 16.674], [6.229, 8.94, 16.509], [4.944, 1.672, 17.248], [3.527, 7.687, 17.243], [5.189, 11.81, 18.02], [6.664, 5.879, 18.083], [5.485, 7.899, 18.569], [1.096, 1.905, 18.597], [8.155, 10.482, 18.633], [3.794, 4.511, 18.682], [5.915, 4.06, 19.133], [4.47, 10.023, 19.128], [2.821, 6.67, 19.186], [4.248, 0.697, 19.207], [3.05, 2.693, 19.751], [7.437, 8.692, 19.729], [0.398, 0.905, 20.536], [4.779, 6.926, 20.523], [6.385, 11.577, 21.253], [2.035, 5.593, 21.113], [5.739, 4.946, 21.145], [4.299, 10.892, 21.181], [2.98, 3.588, 21.766], [7.422, 9.647, 21.732]]}, "structure_relaxed_in_r2scan": {"lattice_angstrom": [[5.808, 0.0, 0.0], [2.884, 11.902, 0.0], [1.332, -3.204, 37.66]], "species": ["P", "P", "V", "P", "V", "P", "P", "V", "V", "P", "P", "P", "P", "P", "P", "P", "P", "Ga", "O", "O", "O", "Ga", "O", "O", "Ga", "O", "Ga", "O", "Ga", "Ga", "O", "O", "O", "Ga", "O", "O", "Ga", "O", "O", "Ga", "Ga", "O", "O", "Ga", "O", "Ga", "O", "Ga", "Ga", "Ga", "Ga", "O", "O", "O", "O", "O", "O", "Ga", "Ga", "Ga", "Ga", "O", "O", "O", "O", "O", "O", "Ga", "Ga", "Ga", "Ga", "O", "O", "O", "O", "O", "O", "Ga", "Ga", "Ga", "Ga", "O", "O", "O", "O", "O", "O", "Ga", "Ga", "Ga", "Ga", "O", "O", "O", "O", "O", "O", "Ga", "Ga", "Ga", "Ga", "O", "O", "O", "O", "O", "O", "Ga", "Ga", "Ga", "Ga", "O", "O", "O", "O", "O", "O", "Ga", "Ga", "Ga", "Ga", "O", "O", "O", "O", "O", "O", "Ga", "Ga", "Ga", "Ga", "O", "O", "O", "O", "O", "O", "Ga", "Ga", "Ga", "Ga", "O", "O", "O", "O", "O", "O", "Ga", "O", "O", "O", "Ga", "Ga", "O", "O", "Ga", "O", "O", "P", "O", "O", "O", "Ga", "Ga", "O", "Ga", "O", "Ga", "P", "P", "P", "P", "P", "P", "P", "V", "P", "V", "P", "P", "V", "V", "P", "P", "P", "P", "P", "P", "P", "P", "P", "P", "P", "P", "V", "V", "P", "P", "P", "P", "V", "V", "P", "P", "P", "P", "P", "P", "P", "P", "P", "P"], "cartesian_positions_angstrom": [[4.85, 5.078, -15.146], [3.495, 11.089, -15.156], [3.547, 7.05, -14.593], [6.366, 9.685, -14.523], [5.101, 1.156, -14.501], [2.022, 3.655, -14.249], [2.703, 9.265, -14.14], [5.48, 11.875, -13.986], [6.779, 5.836, -13.976], [4.189, 3.353, -13.921], [5.586, 7.854, -13.58], [1.229, 1.847, -13.13], [2.877, 6.078, -12.543], [4.416, 0.206, -12.558], [2.658, 10.221, -12.228], [4.583, 4.714, -12.076], [4.792, 10.97, -12.015], [5.543, 8.775, -11.534], [4.489, 0.704, -11.067], [4.442, 3.925, -10.738], [4.57, 11.838, -10.651], [1.334, 2.231, -10.681], [1.712, 4.036, -10.47], [6.921, 7.871, -10.482], [1.459, 5.883, -10.467], [4.316, 8.011, -10.37], [2.682, 8.818, -10.414], [2.815, 2.086, -9.21], [4.393, 1.131, -9.276], [3.172, 4.053, -9.206], [6.044, 1.91, -9.171], [2.845, 5.96, -9.143], [5.882, 5.974, -9.142], [4.439, 10.896, -9.032], [2.828, 9.993, -9.005], [5.886, 9.802, -8.942], [5.592, 7.844, -8.905], [4.333, 0.096, -7.723], [4.251, 3.981, -7.636], [5.864, 4.87, -7.677], [2.841, 6.939, -7.605], [7.115, 8.01, -7.534], [1.61, 3.864, -7.553], [7.284, 10.047, -7.606], [1.534, 0.023, -7.547], [1.388, 1.935, -7.597], [4.415, 7.874, -7.452], [4.333, 10.824, -6.069], [4.367, 1.051, -6.126], [3.003, 4.046, -6.102], [5.721, 7.81, -6.039], [2.697, 10.01, -6.084], [5.969, 1.94, -6.078], [5.916, 9.849, -6.045], [2.795, 2.056, -6.074], [2.836, 5.961, -6.05], [5.846, 5.879, -6.097], [5.802, 4.873, -4.557], [2.89, 7.029, -4.557], [7.328, 10.013, -4.557], [1.364, 1.888, -4.557], [4.192, 3.996, -4.557], [4.5, 7.906, -4.557], [1.58, 3.888, -4.557], [7.111, 8.013, -4.557], [4.309, 0.045, -4.557], [4.382, 11.857, -4.557], [4.339, 10.824, -3.038], [4.352, 1.078, -3.038], [2.982, 4.062, -3.038], [5.709, 7.839, -3.038], [2.729, 9.947, -3.038], [5.962, 1.955, -3.038], [5.926, 9.839, -3.038], [2.766, 2.062, -3.038], [2.847, 5.996, -3.038], [5.844, 5.906, -3.038], [5.802, 4.873, -1.519], [2.89, 7.029, -1.519], [7.328, 10.013, -1.519], [1.364, 1.888, -1.519], [4.192, 3.996, -1.519], [4.5, 7.906, -1.519], [1.58, 3.888, -1.519], [7.111, 8.013, -1.519], [4.309, 0.045, -1.519], [4.382, 11.857, -1.519], [4.339, 10.824, 0.0], [4.352, 1.078, 0.0], [2.982, 4.062, 0.0], [5.709, 7.839, 0.0], [2.729, 9.947, 0.0], [5.962, 1.955, 0.0], [5.926, 9.839, 0.0], [2.766, 2.062, 0.0], [2.847, 5.996, 0.0], [5.844, 5.906, 0.0], [5.802, 4.873, 1.519], [2.89, 7.029, 1.519], [7.328, 10.013, 1.519], [1.364, 1.888, 1.519], [4.192, 3.996, 1.519], [4.5, 7.906, 1.519], [1.58, 3.888, 1.519], [7.111, 8.013, 1.519], [4.309, 0.045, 1.519], [4.382, 11.857, 1.519], [4.339, 10.824, 3.038], [4.352, 1.078, 3.038], [2.982, 4.062, 3.038], [5.709, 7.839, 3.038], [2.729, 9.947, 3.038], [5.962, 1.955, 3.038], [5.926, 9.839, 3.038], [2.766, 2.062, 3.038], [2.847, 5.996, 3.038], [5.844, 5.906, 3.038], [5.802, 4.873, 4.557], [2.89, 7.029, 4.557], [7.328, 10.013, 4.557], [1.364, 1.888, 4.557], [4.192, 3.996, 4.557], [4.5, 7.906, 4.557], [1.58, 3.888, 4.557], [7.111, 8.013, 4.557], [4.309, 0.045, 4.557], [4.382, 11.857, 4.557], [4.343, 10.846, 6.133], [4.357, 1.056, 6.088], [2.969, 4.059, 6.041], [5.708, 7.862, 6.055], [2.737, 9.953, 6.086], [5.997, 1.88, 6.119], [5.935, 9.868, 6.086], [2.768, 2.032, 6.078], [2.837, 6.011, 6.081], [5.855, 5.928, 6.064], [2.861, 7.148, 7.517], [7.33, 10.028, 7.589], [1.409, 1.774, 7.618], [5.837, 4.895, 7.581], [4.482, 7.965, 7.554], [4.227, 4.023, 7.51], [1.593, 3.888, 7.554], [7.065, 8.061, 7.58], [4.3, 0.033, 7.62], [4.408, 11.72, 7.774], [3.011, 4.039, 8.956], [2.842, 2.072, 8.995], [2.813, 6.099, 9.057], [5.83, 5.934, 9.094], [5.621, 7.8, 9.115], [4.4, 1.04, 9.166], [6.066, 1.804, 9.171], [2.57, 9.988, 9.174], [4.258, 10.692, 9.375], [5.824, 9.676, 9.402], [4.138, 7.743, 10.418], [2.865, 6.891, 10.477], [1.613, 4.012, 10.426], [7.394, 7.784, 10.505], [4.169, 4.08, 10.452], [1.577, 2.102, 10.66], [5.78, 4.96, 10.697], [3.878, -0.005, 10.635], [7.313, 9.892, 10.804], [3.769, 11.138, 11.12], [2.928, 4.845, 11.727], [3.368, 0.927, 11.983], [5.616, 1.742, 12.205], [3.855, 11.725, 12.642], [5.706, 5.694, 12.817], [7.165, 10.035, 13.28], [2.808, 4.025, 13.796], [4.186, 8.53, 13.947], [2.844, 0.032, 13.983], [5.635, 2.612, 14.174], [1.635, 6.033, 14.262], [6.315, 8.232, 14.38], [1.956, 2.139, 14.57], [3.285, 10.724, 14.59], [4.794, 4.821, 14.743], [3.604, 6.886, 15.253], [4.868, 0.782, 15.214], [5.214, 10.919, 16.015], [6.692, 5.003, 16.095], [2.497, 9.687, 16.581], [3.946, 3.671, 16.647], [1.835, 3.007, 16.647], [6.214, 8.993, 16.518], [4.91, 1.707, 17.223], [3.47, 7.768, 17.244], [5.235, 11.864, 18.026], [6.685, 5.922, 18.084], [5.419, 7.917, 18.548], [1.042, 1.943, 18.576], [8.147, 10.51, 18.648], [3.779, 4.535, 18.676], [5.899, 4.108, 19.108], [4.461, 10.085, 19.112], [2.853, 6.714, 19.188], [4.297, 0.762, 19.22], [3.003, 2.737, 19.737], [7.382, 8.719, 19.713], [0.427, 0.919, 20.547], [4.788, 6.938, 20.522], [6.399, 11.619, 21.246], [2.031, 5.632, 21.107], [5.734, 4.956, 21.138], [4.306, 10.905, 21.184], [2.979, 3.636, 21.751], [7.403, 9.677, 21.708]]}}, {"contact_face": "(110)", "contact_strains_percent": [5.7, -6.9], "area_angstrom2": 69.1, "formula": "Ga68O102P51V14", "electron_barrier_eV": 0.34, "hole_barrier_eV": 3.84, "interface_energy_J_per_m2": 1.65, "rough_electron_barriers_at_the_semiconductors_upper_and_lower_faces_from_the_field_in_its_middle_eV": [0.18, 0.51], "k_mesh": [6, 2, 1], "largest_force_eV_per_angstrom": 0.13, "relaxation_settled": true, "thickest_mixed_layer_angstrom": 0.1, "contact_atoms": 65, "contact_atoms_over_3.6_angstrom_from_the_semiconductors": 41, "structure_from_the_learned_potential": {"lattice_angstrom": [[5.808, 0.0, 0.0], [2.884, 11.902, 0.0], [1.905, 1.625, 41.341]], "species": ["P", "P", "P", "P", "P", "P", "P", "P", "P", "P", "V", "V", "Ga", "O", "Ga", "O", "Ga", "O", "O", "O", "O", "Ga", "O", "O", "Ga", "O", "O", "O", "Ga", "Ga", "O", "Ga", "Ga", "O", "Ga", "O", "O", "Ga", "O", "O", "O", "Ga", "O", "O", "O", "O", "O", "Ga", "O", "Ga", "Ga", "Ga", "Ga", "Ga", "Ga", "Ga", "O", "O", "O", "O", "O", "O", "Ga", "Ga", "Ga", "Ga", "O", "O", "O", "O", "O", "O", "Ga", "Ga", "Ga", "Ga", "O", "O", "O", "O", "O", "O", "Ga", "Ga", "Ga", "Ga", "O", "O", "O", "O", "O", "O", "Ga", "Ga", "Ga", "Ga", "O", "O", "O", "O", "O", "O", "Ga", "Ga", "Ga", "Ga", "O", "O", "O", "O", "O", "O", "Ga", "Ga", "Ga", "Ga", "O", "O", "O", "O", "O", "O", "Ga", "Ga", "Ga", "Ga", "O", "O", "O", "O", "O", "O", "Ga", "Ga", "Ga", "Ga", "O", "O", "O", "O", "O", "O", "Ga", "Ga", "O", "Ga", "O", "O", "O", "O", "Ga", "O", "Ga", "O", "O", "O", "Ga", "O", "Ga", "Ga", "O", "O", "Ga", "Ga", "O", "O", "O", "O", "O", "Ga", "O", "Ga", "O", "O", "O", "Ga", "Ga", "Ga", "O", "Ga", "O", "P", "O", "P", "P", "V", "P", "P", "V", "P", "P", "V", "V", "P", "P", "P", "P", "P", "P", "P", "P", "P", "P", "P", "P", "V", "V", "P", "P", "P", "P", "V", "V", "P", "P", "P", "P", "P", "P", "P", "P", "P", "P", "P", "P", "V", "V", "P", "P", "P", "P", "V", "V", "P", "P"], "cartesian_positions_angstrom": [[3.058, 3.048, -15.904], [4.692, 8.823, -15.826], [2.628, 8.32, -15.252], [2.802, 6.102, -15.256], [1.059, 2.497, -15.095], [1.208, 0.113, -14.819], [6.5, 5.755, -14.821], [7.737, 11.677, -14.43], [3.924, 3.963, -14.152], [5.802, 7.808, -14.117], [7.475, 9.51, -13.461], [5.907, 3.831, -13.366], [4.466, 11.016, -12.543], [3.036, 9.719, -12.4], [4.404, 1.154, -12.358], [6.078, 10.103, -12.349], [4.736, 6.898, -12.28], [5.889, 2.3, -12.19], [5.858, 5.379, -12.153], [2.837, 2.09, -12.089], [3.049, 6.012, -12.062], [3.085, 4.056, -11.922], [4.335, 11.834, -10.876], [4.405, 0.064, -10.812], [1.466, 1.856, -10.704], [4.412, 7.774, -10.666], [7.055, 8.088, -10.623], [1.671, 3.863, -10.569], [7.136, 10.042, -10.591], [2.701, 7.024, -10.522], [4.227, 3.894, -10.434], [5.846, 4.697, -10.438], [4.244, 10.877, -9.249], [5.803, 9.874, -9.211], [4.388, 1.06, -9.206], [6.02, 1.902, -9.21], [2.646, 10.002, -9.198], [5.676, 7.841, -9.169], [2.78, 1.988, -9.117], [5.865, 5.899, -9.08], [2.809, 5.96, -9.042], [2.986, 4.024, -8.975], [4.358, 11.82, -7.669], [4.309, 0.052, -7.654], [4.494, 7.924, -7.632], [7.102, 8.06, -7.642], [1.564, 3.85, -7.595], [1.368, 1.838, -7.605], [4.22, 3.958, -7.529], [2.874, 7.062, -7.562], [7.322, 10.036, -7.581], [5.808, 4.875, -7.537], [4.335, 10.841, -6.094], [4.348, 1.064, -6.09], [2.978, 4.051, -6.028], [5.698, 7.862, -6.072], [2.732, 9.945, -6.098], [5.964, 1.932, -6.106], [5.921, 9.855, -6.111], [2.761, 2.044, -6.096], [2.844, 5.993, -6.08], [5.861, 5.932, -6.066], [5.802, 4.873, -4.557], [2.89, 7.029, -4.557], [7.328, 10.013, -4.557], [1.364, 1.888, -4.557], [4.192, 3.996, -4.557], [4.5, 7.906, -4.557], [1.58, 3.888, -4.557], [7.111, 8.013, -4.557], [4.309, 0.045, -4.557], [4.382, 11.857, -4.557], [4.339, 10.824, -3.038], [4.352, 1.078, -3.038], [2.982, 4.062, -3.038], [5.709, 7.839, -3.038], [2.729, 9.947, -3.038], [5.962, 1.955, -3.038], [5.926, 9.839, -3.038], [2.766, 2.062, -3.038], [2.847, 5.996, -3.038], [5.844, 5.906, -3.038], [5.802, 4.873, -1.519], [2.89, 7.029, -1.519], [7.328, 10.013, -1.519], [1.364, 1.888, -1.519], [4.192, 3.996, -1.519], [4.5, 7.906, -1.519], [1.58, 3.888, -1.519], [7.111, 8.013, -1.519], [4.309, 0.045, -1.519], [4.382, 11.857, -1.519], [4.339, 10.824, 0.0], [4.352, 1.078, 0.0], [2.982, 4.062, 0.0], [5.709, 7.839, 0.0], [2.729, 9.947, 0.0], [5.962, 1.955, 0.0], [5.926, 9.839, 0.0], [2.766, 2.062, 0.0], [2.847, 5.996, 0.0], [5.844, 5.906, 0.0], [5.802, 4.873, 1.519], [2.89, 7.029, 1.519], [7.328, 10.013, 1.519], [1.364, 1.888, 1.519], [4.192, 3.996, 1.519], [4.5, 7.906, 1.519], [1.58, 3.888, 1.519], [7.111, 8.013, 1.519], [4.309, 0.045, 1.519], [4.382, 11.857, 1.519], [4.339, 10.824, 3.038], [4.352, 1.078, 3.038], [2.982, 4.062, 3.038], [5.709, 7.839, 3.038], [2.729, 9.947, 3.038], [5.962, 1.955, 3.038], [5.926, 9.839, 3.038], [2.766, 2.062, 3.038], [2.847, 5.996, 3.038], [5.844, 5.906, 3.038], [5.802, 4.873, 4.557], [2.89, 7.029, 4.557], [7.328, 10.013, 4.557], [1.364, 1.888, 4.557], [4.192, 3.996, 4.557], [4.5, 7.906, 4.557], [1.58, 3.888, 4.557], [7.111, 8.013, 4.557], [4.309, 0.045, 4.557], [4.382, 11.857, 4.557], [4.341, 10.834, 6.083], [4.363, 1.087, 6.049], [2.994, 4.102, 6.062], [5.69, 7.815, 6.05], [2.744, 9.922, 6.08], [5.965, 1.981, 6.085], [5.916, 9.823, 6.096], [2.784, 2.084, 6.102], [2.833, 6.019, 6.114], [5.852, 5.898, 6.099], [7.312, 9.99, 7.524], [1.408, 1.912, 7.541], [4.456, 7.862, 7.598], [5.832, 4.894, 7.636], [4.32, 0.034, 7.574], [1.616, 3.937, 7.635], [7.071, 7.991, 7.648], [4.208, 4.058, 7.627], [2.839, 7.004, 7.672], [4.374, 11.856, 7.634], [4.414, 1.143, 9.027], [5.824, 9.766, 9.05], [2.835, 2.122, 9.061], [6.01, 2.032, 9.063], [5.612, 7.783, 9.078], [2.7, 9.875, 9.11], [3.024, 4.145, 9.126], [4.273, 10.832, 9.166], [5.898, 5.911, 9.212], [2.862, 6.056, 9.276], [7.147, 10.019, 10.411], [1.478, 1.897, 10.479], [4.428, 0.012, 10.488], [4.34, 11.881, 10.676], [4.272, 4.095, 10.678], [1.647, 3.929, 10.728], [4.522, 7.814, 10.754], [5.89, 4.915, 10.776], [7.219, 8.051, 10.874], [2.91, 6.918, 10.943], [5.934, 10.02, 11.835], [2.868, 2.023, 11.857], [5.868, 2.06, 11.931], [4.322, 0.893, 12.078], [5.735, 8.155, 12.137], [3.146, 3.933, 12.183], [5.873, 5.93, 12.416], [4.676, 11.256, 12.446], [2.914, 5.826, 12.484], [0.85, 2.102, 13.362], [2.724, 8.346, 13.567], [6.334, 5.579, 13.969], [7.624, 11.675, 14.039], [2.631, 6.768, 14.337], [4.132, 3.209, 14.435], [5.711, 8.752, 14.481], [1.136, 0.33, 14.689], [3.318, 1.116, 15.037], [4.864, 6.848, 15.065], [7.939, 9.394, 15.072], [6.416, 3.395, 15.105], [4.321, 10.072, 15.604], [2.732, 4.357, 15.644], [1.928, 7.451, 16.424], [0.411, 1.458, 16.561], [7.158, 10.6, 17.037], [5.704, 4.544, 17.064], [5.67, 6.794, 17.093], [4.126, 0.963, 17.097], [5.118, 9.951, 17.672], [3.608, 4.041, 17.665], [2.774, 7.228, 18.444], [1.259, 1.288, 18.56], [4.913, 7.939, 19.007], [3.411, 2.029, 19.062], [8.026, 10.518, 19.098], [6.58, 4.496, 19.105], [7.102, 8.498, 19.507], [5.601, 2.546, 19.619], [4.42, 11.029, 19.644], [2.97, 5.051, 19.624], [6.567, 11.77, 20.222], [5.123, 5.776, 20.157], [4.197, 8.997, 20.931], [2.746, 3.049, 21.026], [0.803, 0.251, 21.635], [2.228, 6.162, 21.533], [2.131, 8.427, 21.555], [0.675, 2.491, 21.655], [7.413, 11.617, 22.278], [5.975, 5.599, 22.172], [5.039, 8.839, 22.946], [3.58, 2.842, 23.088], [7.194, 9.56, 23.479], [5.736, 3.608, 23.597], [1.648, 0.198, 23.742], [3.09, 6.077, 23.564], [3.584, 10.083, 24.058], [2.117, 4.102, 24.16], [3.836, 0.679, 24.314], [5.265, 6.667, 24.056], [5.976, 1.491, 24.798], [7.464, 7.407, 24.535]]}, "structure_relaxed_in_r2scan": {"lattice_angstrom": [[5.808, 0.0, 0.0], [2.884, 11.902, 0.0], [1.778, 1.489, 41.256]], "species": ["P", "P", "P", "P", "P", "P", "P", "P", "P", "P", "V", "V", "Ga", "O", "Ga", "O", "Ga", "O", "O", "O", "O", "Ga", "O", "O", "Ga", "O", "O", "O", "Ga", "Ga", "O", "Ga", "Ga", "O", "Ga", "O", "O", "Ga", "O", "O", "O", "Ga", "O", "O", "O", "O", "O", "Ga", "O", "Ga", "Ga", "Ga", "Ga", "Ga", "Ga", "Ga", "O", "O", "O", "O", "O", "O", "Ga", "Ga", "Ga", "Ga", "O", "O", "O", "O", "O", "O", "Ga", "Ga", "Ga", "Ga", "O", "O", "O", "O", "O", "O", "Ga", "Ga", "Ga", "Ga", "O", "O", "O", "O", "O", "O", "Ga", "Ga", "Ga", "Ga", "O", "O", "O", "O", "O", "O", "Ga", "Ga", "Ga", "Ga", "O", "O", "O", "O", "O", "O", "Ga", "Ga", "Ga", "Ga", "O", "O", "O", "O", "O", "O", "Ga", "Ga", "Ga", "Ga", "O", "O", "O", "O", "O", "O", "Ga", "Ga", "Ga", "Ga", "O", "O", "O", "O", "O", "O", "Ga", "Ga", "O", "Ga", "O", "O", "O", "O", "Ga", "O", "Ga", "O", "O", "O", "Ga", "O", "Ga", "Ga", "O", "O", "Ga", "Ga", "O", "O", "O", "O", "O", "Ga", "O", "Ga", "O", "O", "O", "Ga", "Ga", "Ga", "O", "Ga", "O", "P", "O", "P", "P", "V", "P", "P", "V", "P", "P", "V", "V", "P", "P", "P", "P", "P", "P", "P", "P", "P", "P", "P", "P", "V", "V", "P", "P", "P", "P", "V", "V", "P", "P", "P", "P", "P", "P", "P", "P", "P", "P", "P", "P", "V", "V", "P", "P", "P", "P", "V", "V", "P", "P"], "cartesian_positions_angstrom": [[3.121, 2.95, -15.82], [4.744, 8.8, -15.744], [2.669, 8.275, -15.2], [2.847, 6.091, -15.164], [1.14, 2.387, -15.036], [1.21, 0.045, -14.802], [6.559, 5.731, -14.777], [7.739, 11.673, -14.419], [4.028, 3.893, -14.126], [5.839, 7.736, -14.068], [7.504, 9.505, -13.485], [5.986, 3.781, -13.305], [4.505, 11.029, -12.508], [3.002, 9.833, -12.364], [4.405, 1.143, -12.37], [6.07, 10.075, -12.307], [4.72, 6.863, -12.28], [5.9, 2.273, -12.109], [5.85, 5.353, -12.13], [2.843, 2.076, -12.042], [3.048, 5.991, -12.026], [3.077, 4.037, -11.952], [4.343, 11.85, -10.834], [4.414, 0.065, -10.788], [1.453, 1.858, -10.698], [4.405, 7.762, -10.654], [7.063, 8.081, -10.588], [1.672, 3.863, -10.539], [7.158, 10.04, -10.636], [2.697, 7.006, -10.516], [4.219, 3.899, -10.428], [5.842, 4.688, -10.431], [4.255, 10.874, -9.248], [5.827, 9.879, -9.182], [4.385, 1.061, -9.215], [6.013, 1.913, -9.174], [2.651, 10.006, -9.19], [5.67, 7.851, -9.196], [2.783, 1.997, -9.065], [5.857, 5.902, -9.07], [2.798, 5.954, -9.019], [2.986, 4.018, -8.993], [4.353, 11.822, -7.657], [4.31, 0.046, -7.65], [4.498, 7.915, -7.626], [7.099, 8.048, -7.603], [1.57, 3.86, -7.562], [1.368, 1.842, -7.611], [4.219, 3.969, -7.52], [2.876, 7.056, -7.56], [7.314, 10.028, -7.61], [5.809, 4.884, -7.54], [4.328, 10.839, -6.103], [4.349, 1.056, -6.105], [2.976, 4.046, -6.047], [5.702, 7.869, -6.094], [2.719, 9.957, -6.089], [5.968, 1.92, -6.088], [5.918, 9.86, -6.083], [2.763, 2.039, -6.066], [2.845, 5.992, -6.064], [5.854, 5.934, -6.052], [5.802, 4.873, -4.557], [2.89, 7.029, -4.557], [7.328, 10.013, -4.557], [1.364, 1.888, -4.557], [4.192, 3.996, -4.557], [4.5, 7.906, -4.557], [1.58, 3.888, -4.557], [7.111, 8.013, -4.557], [4.309, 0.045, -4.557], [4.382, 11.857, -4.557], [4.339, 10.824, -3.038], [4.352, 1.078, -3.038], [2.982, 4.062, -3.038], [5.709, 7.839, -3.038], [2.729, 9.947, -3.038], [5.962, 1.955, -3.038], [5.926, 9.839, -3.038], [2.766, 2.062, -3.038], [2.847, 5.996, -3.038], [5.844, 5.906, -3.038], [5.802, 4.873, -1.519], [2.89, 7.029, -1.519], [7.328, 10.013, -1.519], [1.364, 1.888, -1.519], [4.192, 3.996, -1.519], [4.5, 7.906, -1.519], [1.58, 3.888, -1.519], [7.111, 8.013, -1.519], [4.309, 0.045, -1.519], [4.382, 11.857, -1.519], [4.339, 10.824, 0.0], [4.352, 1.078, 0.0], [2.982, 4.062, 0.0], [5.709, 7.839, 0.0], [2.729, 9.947, 0.0], [5.962, 1.955, 0.0], [5.926, 9.839, 0.0], [2.766, 2.062, 0.0], [2.847, 5.996, 0.0], [5.844, 5.906, 0.0], [5.802, 4.873, 1.519], [2.89, 7.029, 1.519], [7.328, 10.013, 1.519], [1.364, 1.888, 1.519], [4.192, 3.996, 1.519], [4.5, 7.906, 1.519], [1.58, 3.888, 1.519], [7.111, 8.013, 1.519], [4.309, 0.045, 1.519], [4.382, 11.857, 1.519], [4.339, 10.824, 3.038], [4.352, 1.078, 3.038], [2.982, 4.062, 3.038], [5.709, 7.839, 3.038], [2.729, 9.947, 3.038], [5.962, 1.955, 3.038], [5.926, 9.839, 3.038], [2.766, 2.062, 3.038], [2.847, 5.996, 3.038], [5.844, 5.906, 3.038], [5.802, 4.873, 4.557], [2.89, 7.029, 4.557], [7.328, 10.013, 4.557], [1.364, 1.888, 4.557], [4.192, 3.996, 4.557], [4.5, 7.906, 4.557], [1.58, 3.888, 4.557], [7.111, 8.013, 4.557], [4.309, 0.045, 4.557], [4.382, 11.857, 4.557], [4.341, 10.834, 6.093], [4.364, 1.085, 6.055], [2.991, 4.101, 6.084], [5.694, 7.817, 6.076], [2.74, 9.932, 6.066], [5.97, 1.968, 6.066], [5.92, 9.831, 6.066], [2.782, 2.075, 6.069], [2.841, 6.022, 6.103], [5.847, 5.898, 6.089], [7.31, 9.982, 7.533], [1.413, 1.918, 7.542], [4.478, 7.853, 7.604], [5.831, 4.902, 7.646], [4.32, 0.026, 7.555], [1.613, 3.94, 7.595], [7.079, 7.989, 7.612], [4.204, 4.065, 7.616], [2.853, 7.01, 7.675], [4.366, 11.857, 7.622], [4.417, 1.131, 9.02], [5.83, 9.786, 9.021], [2.836, 2.107, 9.011], [6.015, 2.013, 9.037], [5.626, 7.786, 9.126], [2.697, 9.886, 9.096], [3.033, 4.148, 9.147], [4.272, 10.84, 9.174], [5.897, 5.908, 9.207], [2.855, 6.057, 9.255], [7.134, 10.018, 10.412], [1.496, 1.91, 10.471], [4.428, 0.005, 10.462], [4.345, 11.894, 10.663], [4.289, 4.085, 10.648], [1.655, 3.927, 10.644], [4.486, 7.839, 10.737], [5.903, 4.913, 10.787], [7.139, 8.026, 10.777], [2.879, 6.935, 10.938], [5.909, 10.013, 11.812], [2.906, 2.026, 11.807], [5.899, 2.093, 11.899], [4.357, 0.905, 12.053], [5.692, 8.158, 12.15], [3.188, 3.932, 12.192], [5.847, 5.912, 12.415], [4.678, 11.278, 12.472], [2.88, 5.809, 12.413], [0.873, 2.141, 13.338], [2.67, 8.34, 13.406], [6.31, 5.537, 13.991], [7.643, 11.6, 13.945], [2.56, 6.767, 14.328], [4.141, 3.218, 14.425], [5.652, 8.689, 14.519], [1.117, 0.394, 14.669], [3.341, 1.078, 14.935], [4.794, 6.78, 15.067], [7.932, 9.16, 14.985], [6.436, 3.317, 15.125], [4.284, 10.096, 15.578], [2.734, 4.393, 15.577], [1.868, 7.362, 16.426], [0.394, 1.385, 16.58], [7.109, 10.536, 17.005], [5.689, 4.482, 17.068], [5.624, 6.722, 17.078], [4.077, 0.914, 17.051], [5.073, 9.87, 17.637], [3.59, 4.023, 17.61], [2.704, 7.084, 18.436], [1.239, 1.127, 18.585], [4.843, 7.919, 18.99], [3.383, 2.081, 18.987], [7.948, 10.429, 19.066], [6.53, 4.422, 19.111], [7.064, 8.407, 19.481], [5.608, 2.458, 19.594], [4.367, 10.807, 19.659], [2.947, 4.902, 19.624], [6.506, 11.752, 20.139], [5.084, 5.75, 20.146], [4.14, 8.855, 20.961], [2.728, 2.944, 21.032], [0.752, 0.13, 21.617], [2.186, 6.062, 21.533], [2.065, 8.32, 21.534], [0.654, 2.385, 21.625], [7.352, 11.521, 22.196], [5.942, 5.501, 22.147], [4.989, 8.616, 22.967], [3.578, 2.631, 23.077], [7.126, 9.529, 23.443], [5.712, 3.572, 23.512], [1.558, 0.047, 23.708], [3.022, 5.943, 23.57], [3.548, 9.925, 24.026], [2.111, 3.939, 24.106], [3.765, 0.404, 24.294], [5.224, 6.408, 24.123], [5.867, 1.41, 24.707], [7.394, 7.322, 24.487]]}}], "notes_on_the_results": {"notes": ["at electron barriers under 0.31 eV the Fermi level is inside r²SCAN's own conduction band, whose electrons may hold the barrier up", "the search could add or remove atoms at the chemical potentials given, as if from a reservoir, and the interface energy includes what that gained; had the two crystals been their only source, with pure elements left over, the same cells would give 1.69 J/m², or less if those elements reacted in turn", "the valence edge is the highest level on the k-mesh, without spin–orbit coupling, so the gap and the hole barrier may be a little over this method's converged values"]}, "run_times": ["structure search with the learned potential PET-MAD, 3 runs (212 to 235 atoms): 911 to 1,346 s each on 16 vCPUs (AMD EPYC).", "r²SCAN relaxation, 2 runs (212 to 235 atoms): 387 to 684 s each on 16 vCPUs (Intel Xeon).", "r²SCAN single point (212 atoms): 2,172 s on 16 vCPUs (Intel Xeon).", "r²SCAN single point (235 atoms): 289 s on 16 vCPUs (Intel Xeon)."]}